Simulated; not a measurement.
{"formula": "RbK3Cu2P2", "space_group": "Pm", "property": "spin–orbit splittings at the band edges", "method": {"name": "r²SCAN with spin–orbit coupling", "program": "dft", "known_error": "In our tests on 11 semiconductors with no atom heavier than tellurium, r²SCAN's split-off energies were typically 5% under the measured ones (in Carrier and Wei, arXiv:cond-mat/0403409), while its gaps are usually too narrow, and its spin splittings have had only one test against measurement (Sakano et al., arXiv:1205.3005)."}, "notes": ["The bands, and so the gap, were made self-consistent with spin–orbit coupling, with no atom moved.", "Coordinates of k are in the reciprocal axes of the conventional cell.", "The remaining notes are on the crystal's structure and ground state.", "The gap in r²SCAN+rVV10 is typically 20 to 30% too narrow, by our tests."], "structure": {"cell": {"a": 6.032, "b": 5.714, "c": 6.351, "beta": 106.67}, "sites": [["Rb", "1a", 0, 0, 0], ["K", "1a", 0.3456, 0, 0.6722], ["K", "1b", 0.0764, 0.5, 0.3662], ["K", "1b", 0.7354, 0.5, 0.6958], ["Cu", "2c", 0.5428, 0.251, 0.1863], ["P", "1a", 0.7605, 0, 0.4259], ["P", "1b", 0.3216, 0.5, 0.9476]], "relaxed_in": "r²SCAN+rVV10", "starting_structure": "a calculated one from the Open Quantum Materials Database"}, "values": {"r²SCAN_gap_without_the_coupling_eV": 1.31, "r²SCAN_gap_with_the_coupling_eV": 1.3, "valence_top_at": "zone-boundary point k = (0.5, 0, −0.5)", "conduction_bottom_at": "Γ", "valence_spin_splitting_meV": 0, "valence_spin_splitting_coefficient_α_eV_Å": "under 0.05", "conduction_spin_splitting_meV": 0, "conduction_spin_splitting_coefficient_α_eV_Å": "under 0.05"}, "ground_state": {"method": "r²SCAN+rVV10", "program": "dft", "energy_above_hull_meV_per_atom": 3, "magnetic_order": "none"}, "notes_on_the_results": {"notes": ["Without the coupling, neither edge is a threefold level that lies clear of the other bands, so no split-off energy is given.", "Spins at the valence edge: the band's two branches lie within 1 meV of each other. Near the zone-boundary point k = (0.5, 0, −0.5) they have no splitting that is linear in k, or one with a coefficient under 0.05 eV Å. The fit gives about 0.011, which is too small to be resolved here.", "Spins at the conduction edge: the band's two branches lie within 1 meV of each other. Near Γ they have no splitting that is linear in k, or one with a coefficient under 0.05 eV Å. The fit gives about 0.035, which is too small to be resolved here."]}, "run_times": {"this_property": ["r²SCAN single point, 2 runs (8 atoms): 12 s (40 k-points) and 29 s (180 k-points) on 4 vCPUs (Intel Xeon).", "r²SCAN single point with band energies, 2 runs (8 atoms, 40 k-points): 14 s (bands at 10 k-points) and 25 s (bands at 111 k-points) on 4 vCPUs (Intel Xeon).", "r²SCAN+SOC single point with band energies (8 atoms, 40 k-points, with a search for the band edges over many further k-points): 53 s on 16 vCPUs (Intel Xeon).", "Together these used 19 vCPU-minutes."]}}